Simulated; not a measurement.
{"formula": "Bi14Mo5O36", "space_group": "C2", "property": "point defect", "of": {"defect": "O vacancy", "site": ["O", "4c", 0.1181, 0.7768, 0.0165]}, "method": {"name": "DD-RSH-CAM supercell at one k-point, with the atoms held where r²SCAN left them after a search in PBEsol, and corrected for its size, with a higher spin's energy counted from its closed shell's by a second code", "program": "VASP 6.6.1, with our DFT code for the band gap and the permittivities, our DFT code for the energy of a higher spin against its closed shell, and pydefect 0.10.1 for the correction", "known_error": "Seven anion vacancies' levels were 0.2 eV from measured ones on average. None of those checks against measurement had a state whose energy was counted from its closed shell's by a second code, as one is here."}, "caution": "Some of these results are doubtful; see the notes after them.", "values": {"host_band_gap_eV": 4.31, "stable_charges": [2, 1, 0], "further_charges_may_be_stable": true, "transition_levels": [{"charges": "+2/+1", "above_valence_band_eV": 3.21, "below_conduction_band_eV": 1.1}, {"charges": "+1/0", "above_valence_band_eV": 3.38, "below_conduction_band_eV": 0.93}]}, "structure": {"cell": {"a": 34.482, "b": 5.665, "c": 8.664, "beta": 99.48}, "sites": [["Bi", "4c", 0.0263, 0, 0.327], ["Bi", "4c", 0.0518, 0.5, 0.6067], ["Bi", "4c", 0.1049, 0.4772, 0.2676], ["Bi", "4c", 0.1301, 0.9735, 0.557], ["Bi", "4c", 0.1805, 0.0077, 0.2252], ["Bi", "4c", 0.2101, 0.5616, 0.5322], ["Bi", "4c", 0.2414, 0.0032, 0.8111], ["Mo", "2a", 0, 0.4906, 0], ["Mo", "4c", 0.0813, 0.9862, 0.94], ["Mo", "4c", 0.1611, 0.5157, 0.9007], ["O", "2b", 0, 0.2136, 0.5], ["O", "2b", 0, 0.7106, 0.5], ["O", "4c", 0.0137, 0.3199, 0.8451], ["O", "4c", 0.0393, 0.6707, 0.0896], ["O", "4c", 0.0451, 0.8552, 0.7942], ["O", "4c", 0.0683, 0.1389, 0.1049], ["O", "4c", 0.0733, 0.2666, 0.4287], ["O", "4c", 0.0764, 0.7555, 0.4466], ["O", "4c", 0.1052, 0.1895, 0.8351], ["O", "4c", 0.1181, 0.7768, 0.0165], ["O", "4c", 0.1282, 0.6139, 0.7291], ["O", "4c", 0.1497, 0.2128, 0.3777], ["O", "4c", 0.1525, 0.7272, 0.3924], ["O", "4c", 0.1559, 0.3711, 0.0839], ["O", "4c", 0.1918, 0.3157, 0.819], ["O", "4c", 0.195, 0.7467, 0.9577], ["O", "4c", 0.198, 0.9095, 0.6251], ["O", "4c", 0.2317, 0.7313, 0.3422], ["O", "4c", 0.2329, 0.2142, 0.3064]], "relaxed_in": "r²SCAN", "starting_structure": "a calculated one from the Materials Project"}, "ground_state": {"method": "r²SCAN", "program": "our DFT code", "energy_above_hull_meV_per_atom": 1, "magnetic_order": "none"}, "notes_on_the_results": {"notes": ["Charges from +2 to 0 were calculated, in a supercell of 110 atoms whose images lie 10.4 Å apart. There, at one mean-value k-point, away from Γ, VASP relaxed eight defect structures with PBEsol, and then, with r²SCAN, the best at each charge that the defect held. A relaxation stops, often at its first step in the second functional, once it is predicted to gain under 4 meV more in the first or 8 meV in the second, and that gain is counted. One that runs out of steps may have up to 50 meV left. The size correction (after Kumagai and Oba) uses a static permittivity of 28 to 43 by axis. Of three sites it is on the one that is lowest at a charge of +2, by 0.07 and 0.65 eV in PBEsol. Its other charges were started only there, and on another site its levels may differ. Of the 19 sites that O has, only three were calculated.", "VASP then ran DD-RSH-CAM on three of the defect's structures and on the perfect cell, with the atoms held. Those are the states that were stable in r²SCAN or might become so, and the hybrid hasn't tested any other charge. The valence-band top is the perfect cell's highest level, moved by r²SCAN's step from its k-point to the true top, and the gap of 4.3 eV is DD-RSH-CAM's by our DFT code. These values leave out spin–orbit coupling, which narrows the ground state's gap by 0.10 eV. DD-RSH-CAM's share of exact exchange falls from 100% at short range to 19% at long range, which is the inverse of the crystal's electronic permittivity, and is half way between at 0.4 Å. Where a band edge is made of d levels whose shell isn't full, DD-RSH-CAM's gap can be far too wide: by 1 to 3 eV in the monoxides from MnO to NiO (Liu et al., 2020, J. Phys.: Condens. Matter 32, 015502). In our tests it is 0.7 eV too wide in TiO₂, whose shell is empty, and in LiCoO₂, whose cobalt has no moment, it is 6.5 eV where HSE06 gives 4.2.", "As the Fermi level rises through the gap, the defect's charge goes from +2 to +1, then 0. (+2/+1) lies 3.21 eV above the valence-band top and 1.10 eV below the conduction-band bottom. (+1/0) lies 3.38 eV above the valence-band top and 0.93 eV below the conduction-band bottom. No negative state was found to be stable in the gap.", "At a charge of +2, one O atom nearby moves 1.7 Å, to lie between two empty sites, and then has 2 Mo at 1.86 to 1.98 Å, while 3 other O atoms move 0.9 to 1.1 Å. At a charge of +1, with one unpaired electron and 58% of the atoms' spin on one Mo, one O atom nearby moves 2.1 Å, into the empty site (so that the vacancy is then on that atom's site), and then has 2 Mo at 1.86 to 1.96 Å, while one other O atom moves 1.6 Å. At a charge of 0, with two unpaired electrons and 75% of the atoms' spin on two Mo, one O atom nearby moves 2.0 Å, to lie between two empty sites, and then has 2 Mo at 1.87 to 1.97 Å, while one other O atom moves 1.1 Å.", "Where a closed shell's last filled and first empty orbitals lay close in energy and were at least partly localised, our DFT code relaxed it in r²SCAN both without spin and as a triplet. For the charge of 0, where they lay 0.49 eV apart, the triplet was then relaxed in VASP too, and there it lies 0.06 eV lower than the closed shell, and so takes its place. So the spin at 0 is unsure in r²SCAN. Our DFT code then ran DD-RSH-CAM on both spins, each held at its own structure in r²SCAN. The higher spin's energy is VASP's for the closed shell plus our DFT code's difference, and its atoms' spins are our DFT code's, by Hirshfeld's partition. In DD-RSH-CAM the triplet at 0 is 0.60 eV lower than the closed shell, and takes its place. No state with opposed spins and no net moment was sought.", "At a charge of +1, DD-RSH-CAM leaves a force of 1.9 eV/Å, net of any in the perfect cell, on an atom, so that state might gain up to some tenths of an eV by relaxing.", "No run was made at a negative charge, since the search stops where PBEsol shows no level of the defect's own for more electrons, so such a state isn't ruled out.", "Each charge's spin was chosen in PBEsol, unless a triplet was run as above, and at a k-point that splits degenerate levels, so a higher one may be the true one. At a charge of +1 the vacancy has moved from the site that is named to a neighbouring one, which may be of another kind. Only the nearest neighbours are listed, so longer bonds may be left out.", "The charge +1 is stable by only 0.08 eV, which is within this method's error, so it may not be stable at all.", "The remaining notes are on the crystal's structure and ground state.", "Without spin–orbit coupling, a wide gap in r²SCAN of an oxide of Bi is typically within about 10% of the measured edge of absorption."]}, "run_times": {"this_property": ["Our DFT code, r²SCAN DFPT permittivity and Born charges with their ground state (55 atoms, 25 k-points, further k-points of its own for the field's response): 1.9 min on 16 vCPUs (AMD EPYC).", "Our DFT code, RPA@r²SCAN dielectric matrix at one q-point with its ground state (55 atoms, 3 k-points, 3,482 empty bands, 100 eV screening cutoff): 12 min on 16 vCPUs (AMD EPYC).", "Our DFT code, DD-RSH-CAM single point (55 atoms, 15 k-points): 9.0 min on 32 vCPUs (AMD EPYC).", "Our DFT code, DD-RSH-CAM's screened stand-in single point with band energies (55 atoms, 15 k-points, bands at 6 k-points): 14 min on 32 vCPUs (AMD EPYC).", "Our DFT code, r²SCAN single point (55 atoms, 60 k-points): 52 s on 16 vCPUs (AMD EPYC).", "Our DFT code, HSE06 single point with band energies (55 atoms, 15 k-points, bands at 6 k-points): 11 min on 32 vCPUs (AMD EPYC).", "Our DFT code, r²SCAN single point with band energies (55 atoms, 25 k-points, bands at 4 k-points): 28 s on 16 vCPUs (AMD EPYC).", "Our DFT code, r²SCAN DFPT Γ-point phonons, permittivity and Born charges with their ground state (55 atoms, 25 k-points, further k-points of its own for the field's response): 16 min on 16 vCPUs (AMD EPYC).", "pydefect, finite-size charge corrections, 10 runs: 2 to 4 s each on 4 vCPUs (AMD EPYC), summing to 30 s.", "Our DFT code, r²SCAN relaxation of a supercell's atoms, to compare its spins (109 atoms, 1 k-point, 12 steps): 13 min on 4 vCPUs (Intel Xeon).", "Our DFT code, r²SCAN relaxation of a supercell's atoms, to compare its spins (109 atoms, 1 k-point, spin-polarised, 19 steps): 12 min on 16 vCPUs (Intel Xeon).", "Our DFT code, DD-RSH-CAM single point of a supercell, to compare its spins, 2 runs (109 atoms, 1 k-point): 14 min and 66 min (spin-polarised) on 4 vCPUs (Intel Xeon).", "Its runs, timed or not, include those on the perfect crystal, and the semilocal search for the defect's structures."]}}